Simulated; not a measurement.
{"formula": "C7H7Cl2CuN7", "space_group": "P-1", "property": "refractive index and optical absorption", "method": {"name": "r²SCAN+rVV10 by independent particles, moved to HSE06's gap, without excitons, local fields, phonons or spin–orbit coupling", "program": "dft", "known_error": "We have no test on magnets, and in our tests on 54 other crystals with direct gaps over 1.2 eV, it missed the refractive index measured below the gap by 3% on average."}, "notes": ["The onsets share the error of HSE06's gap. In our tests on 44 magnetic insulators of 3d metals, HSE06 missed the measured gap, mostly an edge of absorption, by 0.7 eV on average, and was usually too wide.", "Coordinates of k are in the reciprocal axes of the conventional cell.", "The remaining notes are on the crystal's structure and ground state.", "Without a U, the gap in r²SCAN+rVV10 of a compound with moments on an open d shell can be several times too narrow.", "r²SCAN+rVV10 can choose the wrong magnetic order, or give one to a crystal that really has none."], "caution": "Some of these results are doubtful; see the notes after them.", "structure": {"cell": {"a": 6.998, "b": 8.844, "c": 10.189, "alpha": 110.16, "beta": 92.14, "gamma": 105.86}, "sites": [["Cu", "2i", 0.1871, 0.1978, 0.2673], ["C", "2i", 0.02, 0.8213, 0.1946], ["C", "2i", 0.2377, 0.8823, 0.2536], ["C", "2i", 0.3365, 0.774, 0.2732], ["C", "2i", 0.3647, 0.9879, 0.6318], ["C", "2i", 0.3803, 0.7007, 0.6208], ["C", "2i", 0.4715, 0.887, 0.6561], ["C", "2i", 0.463, 0.1589, 0.6673], ["N", "2i", 0.0246, 0.0427, 0.8414], ["N", "2i", 0.1881, 0.0768, 0.9112], ["N", "2i", 0.3331, 0.0475, 0.2897], ["N", "2i", 0.332, 0.0897, 0.9743], ["N", "2i", 0.384, 0.526, 0.8674], ["N", "2i", 0.4326, 0.5847, 0.7868], ["N", "2i", 0.491, 0.3547, 0.298], ["H", "2i", 0.014, 0.2942, 0.8994], ["H", "2i", 0.0697, 0.2051, 0.7253], ["H", "2i", 0.2078, 0.9313, 0.5854], ["H", "2i", 0.2257, 0.6697, 0.6417], ["H", "2i", 0.2555, 0.6408, 0.2433], ["H", "2i", 0.3794, 0.6302, 0.5087], ["H", "2i", 0.3816, 0.2382, 0.6461], ["Cl", "2i", 0.0372, 0.3346, 0.1754], ["Cl", "2i", 0.1225, 0.2879, 0.501]], "relaxed_in": "r²SCAN+rVV10", "starting_structure": "a measured one from the Crystallography Open Database"}, "values": {"refractive_index_at_long_wavelengths": 1.78, "electronic_permittivity": 3.15, "refractive_index_at_589_nm": 1.82, "refractive_index_at_589_nm_by_polarisation": {"at 51° from c": 1.66, "at 42° from b": 1.86, "at 38° from a": 1.93}, "birefringence_at_long_wavelengths": 0.26, "birefringence_at_589_nm": 0.271, "abbe_number": 20, "onset_of_direct_absorption_at_1_per_μm_eV": 2.97, "onset_above_band_gap_eV": 0.05, "onset_of_direct_absorption_at_10_per_μm_eV": 5.36, "direct_absorption_at_589_nm_per_μm": 0, "efficiency_of_an_ideal_solar_cell_0.5_μm_thick_by_direct_absorption_percent": 3.5}, "ground_state": {"method": "r²SCAN+rVV10", "program": "dft", "energy_above_hull_meV_per_atom": 389, "magnetic_order": "ferromagnetic", "kind_of_order_is_decided_in_this_method": false}, "notes_on_the_results": {"notes": ["Every transition is moved up by 1.93 eV, which makes the least direct gap 2.97 eV, as in HSE06. The band gap in HSE06 is 2.92 eV, and without phonons nothing is absorbed between the two.", "The transition across r²SCAN+rVV10's least direct gap, at the zone-boundary point k = (0.5, −0.5, 0.5), is weak: its Kane energy 2|p|²/m is 0.02 eV, as a mean over polarisations. That is summed over the 2 transitions within about 0.03 eV of the lowest. The first transition at that point whose mean Kane energy is 1 eV or more lies 2.68 eV higher.", "Some polarisation reaches 1 per μm at 2.97 eV, and each has done so by 3.43 eV. But they don't all reach it at once until 3.89 eV.", "Up to 10 eV, the mean ε₂, smoothed by 0.1 eV, has 8 peaks, of which the lowest in energy and the most prominent are 0.41 at 3.1 eV, 3.0 at 6.3 eV, 3.7 at 8.1 eV and 2.4 at 8.8 eV.", "Sunlight (AM1.5G) offers 2.3 mA/cm² above the band gap of 2.92 eV, of which a film 500 nm thick on a mirror, with no reflection at its front, absorbs 1.4. With only the radiative loss of a perfect absorber with that gap, a film's efficiency would be 3.5%. That is as uncertain as the absorption near the edge.", "The shift exceeds the gap that it corrects, so the strength of the absorption near the edge is uncertain. Where that absorption is strong, the index is uncertain too, even at long wavelengths. In a magnet one shift for all transitions is crude, and those within an ion's own shell, which colour many such crystals, are missing. Local fields, which are strong in a molecule or a molecular ion, would lower the index most along its bonds, and can halve the birefringence.", "The remaining notes are on the crystal's structure and ground state.", "Its volume ends 5% smaller than in the measured structure from which it began. The calculation leaves out thermal and zero-point expansion.", "The magnetic order is undecided, since the lowest states are too close to rank with confidence."]}, "run_times": {"this_property": ["HSE06 single point with band energies (48 atoms, 18 k-points, bands at 7 k-points, spin-polarised): 1.7 min on 32 vCPUs (Intel Xeon).", "r²SCAN+rVV10 single point with independent-particle optics (48 atoms, 80 k-points, 40-point k-mesh for the optics, 232 bands, k·p interpolation between the k-points, spin-polarised): 2.0 min on 16 vCPUs (Intel Xeon).", "r²SCAN+rVV10 single point with independent-particle optics (48 atoms, 80 k-points, 1 k-point for the optics, 59 empty bands, spin-polarised): 2.1 min on 16 vCPUs (Intel Xeon).", "Together these used 2.0 vCPU-hours."]}}